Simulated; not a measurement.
{"formula": "La5CuPb3", "space_group": "P6_3/mcm", "property": "plasma frequency and Fermi velocity", "method": {"name": "r²SCAN", "program": "The DFT code and BoltzTraP2 26.3.1", "known_error": "In our tests on 28 metals, its plasma frequencies missed the measured ones by 13% in the median and were mostly too high, most of all in the magnets Fe and FeSn, at 1.7 and 2.6 times the measured."}, "notes": ["BoltzTraP2 interpolated the bands from 560 irreducible k-points. The sums over the Fermi surface are at 300 K, without spin–orbit coupling. The plasma frequency is Drude's, unscreened. All electrons are taken to have one mean free path λ, which isn't calculated. Correlations that make electrons heavier are left out.", "These are the figures of the magnetic order that is given, and can change much with that order.", "The remaining notes are on the crystal's structure and ground state.", "r²SCAN can give a metal moments that are too large, or that the real one lacks, and can choose the wrong order."], "values": {"plasma_frequency_eV": 1.81, "rms_fermi_velocity_1e5_m_per_s": 2.45, "resistivity_times_mean_free_path_1e-16_ohm_m2": 40.6, "lowest_plasma_frequency_eV": 1.21, "highest_plasma_frequency_eV": 2.63, "resistivity_times_mean_free_path_along_best_axis_1e-16_ohm_m2": 20.1, "resistivity_times_mean_free_path_along_worst_axis_1e-16_ohm_m2": 83.2, "spin_polarisation_of_current_percent": 68}, "structure": {"cell": {"a": 9.749, "c": 7.054}, "sites": [["La", "4d", "1/3", "2/3", 0], ["La", "6g", 0.2571, 0, 0.25], ["Cu", "2b", 0, 0, 0], ["Pb", "6g", 0.6148, 0, 0.25]], "relaxed_in": "r²SCAN", "starting_structure": "a calculated one from the Materials Project"}, "ground_state": {"method": "r²SCAN", "program": "dft", "energy_above_hull_meV_per_atom": 38, "magnetic_order": "ferromagnetic"}, "notes_on_the_results": {"notes": ["The plasma frequency is 1.21 eV in the ab plane and 2.63 along c, with a root mean square of 1.81.", "The resistivity times λ is 83.2 × 10⁻¹⁶ Ω m² in the ab plane and 20.1 along c, with a harmonic mean of 40.6.", "The mean plasma frequency is 1.66 eV for the majority spin and 0.73 eV for the minority spin, which add in squares. In these sums the two spins have 0.58 and 0.10 states per eV and atom, with root-mean-square velocities of 2.42 and 2.62 × 10⁵ m/s. With one relaxation time, the current's spin polarisation is 68%, in favour of the majority spin."]}, "run_times": {"this_property": ["r²SCAN single point with band energies, 10 runs (18 atoms, 252 k-points, spin-polarised): from 48 s (bands at 20 k-points) to 3.4 min (bands at 320 k-points) on 16 vCPUs (AMD EPYC), summing to 23 min.", "BoltzTraP2, band interpolation and Boltzmann transport, 5 runs (18 atoms): from 4 s (23 bands, 20 irreducible k-points) to 15 s (25 bands, 560 irreducible k-points) on 4 vCPUs (AMD EPYC), summing to 35 s.", "Together these used 6.3 vCPU-hours."]}}